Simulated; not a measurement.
{"formula": "HfGeO4", "space_group": "I4_1/a", "property": "point defect", "of": {"defect": "N on O's site"}, "method": {"name": "HSE06 supercell at one k-point, with the atoms relaxed from where r²SCAN left them after a search in PBEsol, and corrected for its size, with r²SCAN's changes of energy in a larger supercell of 192 atoms", "program": "VASP 6.6.1, with our DFT code for the band gap and the permittivities, and pydefect 0.10.1 for the correction", "known_error": "Only two deep acceptors' levels were checked, which were 0.06 and 0.13 eV deeper than measured; those tests had no larger supercell and no relaxation in the hybrid."}, "notes": ["Charges from +3 to −1 were calculated, in a supercell of 96 atoms whose images lie 9.7 Å apart. There, at one mean-value k-point, away from Γ, VASP relaxed 44 defect structures with PBEsol, and then, with r²SCAN, the best at each charge that the defect held. A relaxation stops, often at its first step in the second functional, once it is predicted to gain under 4 meV more in the first or 8 meV in the second, and that gain is counted. One that runs out of steps may have up to 50 meV left. The size correction (after Kumagai and Oba) uses a static permittivity of 13.9 to 17.3 by axis.", "The remaining notes are on the crystal's structure and ground state.", "The gap in r²SCAN is typically 20 to 30% too narrow, by our tests."], "caution": "Some of these results are doubtful; see the notes after them.", "structure": {"origin_choice": 2, "cell": {"a": 4.854, "c": 10.52}, "sites": [["Hf", "4a", 0, 0.25, 0.125], ["Ge", "4b", 0, 0.25, 0.625], ["O", "16f", 0.1725, 0.0183, 0.2933]], "relaxed_in": "r²SCAN", "starting_structure": "a measured one from the Crystallography Open Database"}, "values": {"host_band_gap_eV": 6.24, "stable_charges": [3, 2, 1, 0, -1], "further_charges_may_be_stable": true, "transition_levels": [{"charges": "+3/+2", "above_valence_band_eV": 1.03, "below_conduction_band_eV": 5.21}, {"charges": "+2/+1", "above_valence_band_eV": 1.5, "below_conduction_band_eV": 4.74}, {"charges": "+1/0", "above_valence_band_eV": 1.78, "below_conduction_band_eV": 4.47}, {"charges": "0/-1", "above_valence_band_eV": 2.33, "below_conduction_band_eV": 3.92}], "capture_of_a_carrier": {"charge_before": 0, "captures": "electron", "zero_phonon_line_eV": 3.92, "relaxation_energy_eV": 1.47, "mean_phonon_energy_meV": 53, "huang_rhys_factor": 27.6, "classical_barrier_to_nonradiative_capture_eV": 1.02, "emission_peak_if_radiative_eV": 2.45, "emission_width_at_300_K_eV": 0.75}}, "ground_state": {"method": "r²SCAN", "program": "our DFT code", "energy_above_hull_meV_per_atom": 0, "magnetic_order": "none"}, "notes_on_the_results": {"notes": ["VASP then relaxed the perfect cell and five of the defect's structures in HSE06, on the same lattice. The perfect cell's atoms hardly moved. The valence-band top is the perfect cell's highest level, moved by r²SCAN's step from its k-point to the true top. The gap of 6.24 eV is HSE06's by our DFT code on r²SCAN's structure, plus the 0.03 eV by which relaxing widened it at the cell's k-point. These values leave out spin–orbit coupling, which hardly changes the ground state's gap.", "With r²SCAN, VASP also relaxed the states that are stable or nearly so in a larger supercell, of 192 atoms whose images lie 13.7 Å apart, and corrected them likewise. That changed their energies by +0.19 eV at +3, +0.07 eV at +2, +0.01 eV at +1, 0.00 eV at 0 and +0.01 eV at −1. HSE06 wasn't run in that cell, and its energies at those charges are given the same changes. A still larger cell might move a level by up to as much again, either way.", "As the Fermi level rises through the gap, the defect's charge goes from +3 to +2, then +1, then 0, then −1. (+3/+2) lies 1.03 eV above the valence-band top and 5.21 eV below the conduction-band bottom. (+2/+1) lies 1.50 eV above the valence-band top and 4.74 eV below the conduction-band bottom. (+1/0) lies 1.78 eV above the valence-band top and 4.47 eV below the conduction-band bottom. (0/−1) lies 2.33 eV above the valence-band top and 3.92 eV below the conduction-band bottom.", "Counting from the valence-band top, the study from r²SCAN's energies, in HSE06's gap of 6.21 eV on r²SCAN's structure, has (+3/+2) at 0.98 eV; (+2/0) at 1.49 eV; (0/−1) at 2.36 eV.", "At a charge of −1, it has 2 Ge at 1.80 to 2.10 Å and 2 Hf at 2.15 to 2.26 Å, where O had 1 Ge at 1.77 Å and 2 Hf at 2.13 to 2.26 Å, and lies 0.3 Å off the site. At a charge of 0, with one unpaired electron and 73% of the atoms' spin on one N, it has 1 Ge at 1.83 Å and 2 Hf at 2.19 to 2.25 Å, where O had 1 Ge at 1.77 Å and 2 Hf at 2.13 to 2.26 Å. At a charge of +1, it has 1 O at 1.49 Å, 1 Ge at 1.86 Å and 2 Hf at 2.24 to 2.27 Å, where O had 1 Ge at 1.77 Å and 2 Hf at 2.13 to 2.26 Å, and one O atom has moved 1.0 Å towards the defect's site. At a charge of +2, with one unpaired electron and 64% of the atoms' spin on one N, it has 1 O at 1.36 Å and 1 Ge at 1.91 Å, where O had 1 Ge at 1.77 Å and 2 Hf at 2.13 to 2.26 Å (of which 2 Hf are now 2.57 to 2.84 Å away), and lies 0.7 Å off the site, and one O atom has moved 0.9 Å towards the defect's site. At a charge of +3, it has 1 O at 1.23 Å, where O had 1 Ge at 1.77 Å and 2 Hf at 2.13 to 2.26 Å (of which 2 Hf are now 2.71 to 3.03 Å away and 1 Ge is now 1.98 Å away), and lies 0.9 Å off the site, and one O atom has moved 0.9 Å towards the defect's site.", "The defect's own relaxation in HSE06 gained 0.09 eV at +3, 0.03 eV at +2, 0.01 eV at +1, 0.01 eV at 0 and 0.01 eV at −1.", "At a charge of 0 the defect can capture an electron from the conduction-band bottom, which frees 3.92 eV. The atoms then move, by 4.3 amu^½ Å in mass-weighted distance, and give 1.47 eV to phonons, so the emission peaks at 2.45 eV. Of that relaxation, 0.36 eV is the correction for the cell's size, mostly for the ions' polarisation beyond it. The motion and its forces are only those within the cell. By the forces that set off that motion, the phonons' mean energy is 53 meV, and so the Huang–Rhys factor is 28. That makes the band 0.66 eV wide at half its height in the cold, and 0.75 eV at 300 K. The two states' parabolas cross 1.0 eV up, which is the classical barrier to capture without light. Any error in HSE06's gap passes into these energies. Stiff modes rule the phonons' mean energy, so the Huang–Rhys factor is a lower bound. In our one test, HSE06 put the emission of C in GaN 0.6 eV too low.", "No charge more positive than +3 was calculated, though it may reach one, so a level may be missing. Only the nearest neighbours are listed, so longer bonds may be left out.", "HSE06 often makes so wide a gap too narrow, by a few tenths of an eV or, in the widest, by over 2 eV, so levels may lie further from one edge or both than is given, and one just inside the true gap may be missed."]}, "run_times": {"this_property": ["Our DFT code, r²SCAN single point (12 atoms, 75 k-points): 5 s on 4 vCPUs (Intel Xeon 6975P-C).", "Our DFT code, HSE06 single point with band energies (12 atoms, 4×4×4 k-mesh, bands at 2 k-points): 31 s on 16 vCPUs (AMD EPYC).", "Our DFT code, r²SCAN single point with band energies (12 atoms, 147 k-points, bands at 4 k-points): 5 s on 4 vCPUs (Intel Xeon 6975P-C).", "Our DFT code, r²SCAN DFPT Γ-point phonons, permittivity and Born charges with their ground state (12 atoms, 75 k-points, further k-points of its own for the field's response): 48 s on 4 vCPUs (Intel Xeon 6975P-C).", "pydefect, finite-size charge corrections, 54 runs: 2 to 4 s each on 4 vCPUs, summing to 2.2 min.", "Its runs, timed or not, include those on the perfect crystal, and the semilocal search for the defect's structures."]}}